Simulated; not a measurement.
{"formula": "ScPtGa2", "space_group": "Cmcm", "property": "relaxed structure and formation energy", "method": {"name": "r²SCAN", "program": "dft", "known_error": "On alloys and other crystals with few anions or none in our tests, it missed measured formation enthalpies by 0.05 eV per atom and volumes by 1.5% on average. Its competing phases and elements may have used one too. Put on one zero, their energies agreed within 0.13 meV per atom in nine of ten, but about one magnetic run in fifty ended in another state."}, "notes": ["A learned potential took the relaxation's first steps, and DFT finished it. No distortion of lower symmetry was looked for, except any that an order of spins or orbitals brings, so the crystal may be unstable against one.", "The values with spin–orbit coupling rest on a further run, with no atom moved. All the others leave it out.", "The hull is built from a list of measured and predicted phases of these elements, in the same method. Most of those were relaxed by a learned potential and then loosely by DFT, which in a few left the potential's cell as it was.", "In our tests the cohesive energies of 22 transition metals missed by 0.4 eV per atom on average, and a compound carries its elements' errors in proportion.", "The states at the Fermi level are averaged over about 0.1 eV.", "The formation energy is relative to hcp Sc (ferromagnetic in r²SCAN, unlike the real metal; the moments lower it by about 40 meV per atom), fcc Pt and α-Ga.", "Our list of phases has no other structure of this formula, so none was compared."], "structure": {"cell": {"a": 4.227, "b": 9.757, "c": 6.54}, "sites": [["Sc", "4c", 0, 0.0839, 0.25], ["Pt", "4c", 0, 0.7972, 0.25], ["Ga", "8f", 0, 0.3714, 0.0489]], "relaxed_in": "r²SCAN", "before_relaxation": {"source": "a calculated one from the Alexandria database", "space_group": "Cmcm", "cell": {"a": 4.261, "b": 9.821, "c": 6.594}, "sites": [["Sc", "4c", 0, 0.0841, 0.25], ["Pt", "4c", 0, 0.7985, 0.25], ["Ga", "8f", 0, 0.3712, 0.0476]]}}, "values": {"formation_energy_eV_per_atom": -0.954, "energy_above_hull_meV_per_atom": 0, "cohesive_energy_eV_per_atom": 4.8, "band_gap_eV": 0.0, "states_at_fermi_level_per_eV_per_atom": 0.35, "unenhanced_sommerfeld_coefficient_mJ_per_K2_per_mol_of_atoms": 0.82, "density_g_per_cm3": 9.35, "volume_Å3_per_atom": 16.86, "magnetic_order": "none", "formation_energy_with_spin_orbit_eV_per_atom": -0.947, "band_gap_with_spin_orbit_eV": 0.0, "states_at_fermi_level_with_spin_orbit_per_eV_per_atom": 0.35, "dimensions_of_bonding": 3, "is_polar": false, "nearest_neighbours_Å": {"Pt–Ga": 2.55, "Sc–Pt": 2.8}, "neighbours": {"Sc": "3 Pt (1 at 2.80 and 2 at 2.97 Å), 10 Ga (4 at 2.91, 2 at 3.10 and 4 at 3.24 Å) and 2 Sc at 3.66 Å [2 more Pt at 3.47 Å]", "Pt": "6 Ga (2 at 2.55 and 4 at 2.59 Å) and 3 Sc (1 at 2.80 and 2 at 2.97 Å)", "Ga": "3 Pt (1 at 2.55 and 2 at 2.59 Å), 2 Ga at 2.59 and 2.63 Å and 5 Sc (2 at 2.91, 1 at 3.10 and 2 at 3.24 Å)"}, "lowest_mixture_of_other_formulas": [{"formula": "Sc2Pt3Ga5", "space_group": "Cmc2_1", "share_of_atoms": 0.625, "formation_energy_eV_per_atom": -0.904, "structure_is_from": "Alexandria"}, {"formula": "Sc3PtGa5", "space_group": "P-62m", "share_of_atoms": 0.281, "formation_energy_eV_per_atom": -0.868, "structure_is_by_analogy": true}, {"formula": "ScPtGa", "space_group": "Pnma", "share_of_atoms": 0.094, "formation_energy_eV_per_atom": -1.152, "structure_is_from": "the Materials Project"}], "energy_above_that_mixture_meV_per_atom": -37}, "notes_on_the_results": {"notes": ["The relaxed crystal is itself among the listed phases, one built by analogy with a form of ScNiGa₂.", "No lower state came from starting with parallel or opposed spins."]}, "run_times": {"relaxation_and_ground_state": ["The learned potential PET-MAD, first guess at the structure, which DFT may not use (8 atoms): 12 s on 4 vCPUs (AMD EPYC).", "r²SCAN single point, 8 runs (8 atoms): from 10 s (288 k-points, light settings) to 32 s (648 k-points) on 4 vCPUs (AMD EPYC), summing to 2.6 min.", "r²SCAN single point, 4 runs (16 atoms, spin-polarised, light settings): from 12 s (120 k-points) to 14 s (144 k-points) on 16 vCPUs (AMD EPYC), summing to 52 s.", "r²SCAN relaxation, 2 runs (8 atoms): 10 s (300 k-points, 5 steps) and 15 s (648 k-points, 4 steps) on 16 vCPUs (AMD EPYC).", "r²SCAN single point with band energies (8 atoms, 320 k-points, bands at 286 k-points): 13 s on 16 vCPUs (AMD EPYC).", "r²SCAN single point with density of states (8 atoms, 162 k-points, 1,296-point k-mesh for the density of states): 12 s on 16 vCPUs (AMD EPYC).", "r²SCAN+SOC single point with density of states (8 atoms, 162 k-points, 1,296-point k-mesh for the density of states): 24 s on 16 vCPUs (AMD EPYC).", "Together these used 45 vCPU-minutes."]}}